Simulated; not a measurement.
{"formula": "Cs2KLaF6", "space_group": "P2_1/c", "property": "electric field gradients and quadrupole couplings", "method": {"name": "r²SCAN", "program": "dft", "known_error": "In our tests on 74 crystals, 83 quadrupole couplings of various elements lay typically 10% from the measured ones, and within 25% four times in five, though small ones can be far off."}, "notes": ["The gradients are for atoms at rest. Vzz is the tensor's principal value of largest size. A coupling is the size of eQVzz/h, for the isotope's tabulated quadrupole moment Q (Stone, IAEA, INDC(NDS)-0833, 2021). A site's number counts its element's sites in the structure's order.", "The remaining notes are on the crystal's structure and ground state.", "The gap of a halide in r²SCAN is typically 25 to 35% too narrow, by our tests."], "caution": "Some of these results are doubtful; see the notes after them.", "values": {"sites": {"Cs": {"Vzz_1e21_V_per_m2": -4.08, "asymmetry": 0.4, "isotope": "133Cs", "quadrupole_coupling_size_MHz": 0.339, "highest_NQR_line_MHz": 0.071}, "K": {"Vzz_1e21_V_per_m2": 0.31, "asymmetry": 0.6, "isotope": "39K", "quadrupole_coupling_size_MHz": 0.454, "highest_NQR_line_MHz": 0.24}, "La": {"Vzz_1e21_V_per_m2": 1.97, "asymmetry": 0.56, "Vzz_axis": "at 48° to its shortest bond (to F)", "isotope": "139La", "quadrupole_coupling_size_MHz": 9.79, "highest_NQR_line_MHz": 2.03}, "F1": {"Vzz_1e21_V_per_m2": 0.46, "asymmetry": 0.97}, "F2": {"Vzz_1e21_V_per_m2": 0.42, "asymmetry": 0.78}, "F3": {"Vzz_1e21_V_per_m2": -0.37, "asymmetry": 0.63}}}, "structure": {"cell": {"a": 6.844, "b": 6.866, "c": 11.821, "beta": 125.24}, "sites": [["Cs", "4e", 0.2415, 0.0298, 0.7491], ["K", "2a", 0, 0, 0], ["La", "2d", 0.5, 0, 0.5], ["F", "4e", 0.1971, 0.2031, 0.4642], ["F", "4e", 0.2575, 0.733, 0.4589], ["F", "4e", 0.3369, 0.0223, 0.265]], "relaxed_in": "r²SCAN", "starting_structure": "a calculated one from the Alexandria database"}, "ground_state": {"method": "r²SCAN", "program": "dft", "energy_above_hull_meV_per_atom": 20, "magnetic_order": "none"}, "notes_on_the_results": {"notes": ["Where the asymmetry is near 1, Vzz's sign and axis say little."]}, "run_times": {"this_property": ["r²SCAN single point with electric field gradients (20 atoms, 96 k-points): 30 s on 16 vCPUs (Intel Xeon)."]}}